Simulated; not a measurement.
{"formula": "IrBiP", "space_group": "P2_1/c", "property": "Mössbauer parameters", "of": {"nucleus": "193Ir"}, "method": {"name": "r²SCAN", "program": "dft", "known_error": "These runs use's own PAW data, which differ from the ground state's."}, "notes": ["Spin–orbit coupling is left out, which can move the gradients at and beside Ir and Bi. In our tests it moved some heavy elements' by next to nothing, and Bi's in Bi₂Se₃ by over half.", "The remaining notes are on the crystal's structure and ground state.", "Without spin–orbit coupling, the gap in r²SCAN of a compound of Pb, Bi or Po can be far wider than the real one, as it is in PbTe and Bi₂Te₃."], "values": {"sites": {"Ir": {"isomer_shift_mm_per_s": -0.17, "quadrupole_splitting_mm_per_s": 1.87, "Vzz_1e21_V_per_m2": 11.5, "asymmetry": 0.58, "Vzz_axis": "at 49° to its shortest bond (to P)"}}}, "structure": {"cell": {"a": 6.415, "b": 6.31, "c": 6.387, "beta": 112.63}, "sites": [["Ir", "4e", 0.1953, 0.0253, 0.2001], ["Bi", "4e", 0.3444, 0.6243, 0.1426], ["P", "4e", 0.1435, 0.14, 0.8321]], "relaxed_in": "r²SCAN", "starting_structure": "a calculated one from the Open Quantum Materials Database"}, "ground_state": {"method": "r²SCAN", "program": "dft", "energy_above_hull_meV_per_atom": 9, "magnetic_order": "none"}, "notes_on_the_results": {"notes": ["The parameters are for atoms at rest. Velocities are for the γ ray of 73 keV. The splitting has the sign of eQVzz, for the ground level's tabulated quadrupole moment Q of +751 mb (Stone, IAEA, INDC(NDS)-0833, 2021).", "By Löwdin's projections in the DFT code, Ir's d orbitals hold 8.04 electrons, and dxy + dx²−y² − (dxz + dyz)/2 − dz² is +0.04, with z along the axis of Vzz. These counts move charge from anions to cations, so they compare only between sites with like neighbours, and to about 0.03 electron. A positive imbalance makes Vzz more positive, but uneven p orbitals, which aren't counted, often outweigh it.", "The isomer shift is against Ir metal, from the density at the nucleus by a straight line that is fitted to the measured shifts of 7 sites. So few sites make the known error itself unsure, and five of them are complex ions, which we calculated in salts of our own choice."]}, "run_times": {"this_property": ["r²SCAN single point with electric field gradients (12 atoms, 180 k-points): 24 s on 4 vCPUs (Intel Xeon).", "r²SCAN single point (12 atoms, 180 k-points): 33 s on 4 vCPUs (AMD EPYC).", "Together these used 3.8 vCPU-minutes."]}}